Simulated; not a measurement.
{"formula": "NaLiSn2I6", "space_group": "R3", "property": "orbital make-up of the electronic states", "method": {"name": "r²SCAN+rVV10, with Löwdin's projections of the states", "program": "our DFT code", "known_error": "In our tests on 61 crystals, our DFT code and VASP agreed within 0.05 eV on a centre and 1 point on a share nine times in ten, but another choice of orbitals often changes a share by 10 to 60% of itself, and typically moves a centre by 0.1 eV, or by 0.3 for an early metal's d and 0.7 for a metal's p."}, "notes": ["Our DFT code projects the states on free atoms' orbitals, made orthogonal by Löwdin's method, and our own script averages over energy, so counts and shares are approximate.", "A shell's centre is the mean energy of the middle 80% of its filled states, over all its element's atoms, and its marks are the means around their 10% and 90% points. Its count includes its share of the bonds, so a formally empty shell has one too.", "Energies are from the valence-band top, and states are counted down to −17 eV. A shell may have gaps between its marks, so its centre is a mean and needn't be a level. Weight in a distant band can pull a mark far out, and the centre too.", "The shares of the highest filled and the lowest empty state are means over any states that are degenerate with them. Those within 0.3 eV can differ, since a flatter band nearby can outweigh that state.", "The rest of the states lies in shells that aren't named, such as most elements' outer s, or in no orbital, as between the atoms. Most metals' empty p shells aren't projected on, so their neighbours' counts and shares take in part of that weight.", "These states are calculated without spin–orbit coupling, which would split I 5p and Sn 5p.", "The remaining notes are on the crystal's structure and ground state.", "The gap of a halide in r²SCAN+rVV10 is typically 25 to 35% too narrow, by our tests.", "With spin–orbit coupling a gap in r²SCAN+rVV10 is usually too narrow, so it needn't be nearer the real one than the gap without."], "structure": {"cell": {"a": 7.761, "c": 21.5}, "sites": [["Na", "3a", 0, 0, 0], ["Li", "3a", 0, 0, 0.4986], ["Sn", "3a", 0, 0, 0.3165], ["Sn", "3a", 0, 0, 0.8188], ["I", "9b", 0.0219, 0.3318, 0.5737], ["I", "9b", 0.0296, 0.6765, 0.0771]], "relaxed_in": "r²SCAN+rVV10", "starting_structure": "a calculated one from the Alexandria database"}, "values": {"filled_shells": {"Sn 5s": {"electrons_per_atom": 2.0, "centre_eV": -5.9, "lower_mark_eV": -8.4, "upper_mark_eV": -0.9}, "Sn 5p": {"electrons_per_atom": 1.7, "centre_eV": null, "lower_mark_eV": null, "upper_mark_eV": -2.3}, "I 5p": {"electrons_per_atom": 5.4, "centre_eV": -2.44, "lower_mark_eV": -4.0, "upper_mark_eV": -1.3}}, "shares_within_0.3_eV_of_the_valence_band_top_percent": {"I 5p": 65, "Sn 5s": 28, "Sn 5p": 5, "the rest": 2}, "shares_within_0.3_eV_of_the_conduction_band_bottom_percent": {"Sn 5p": 74, "I 5p": 13, "the rest": 12}, "shares_of_the_highest_filled_state_percent": {"I 5p": 66, "Sn 5s": 29, "Sn 5p": 4, "the rest": 2}, "shares_of_the_lowest_empty_state_percent": {"Sn 5p": 76, "I 5p": 10, "the rest": 14}}, "ground_state": {"method": "r²SCAN+rVV10", "program": "our DFT code", "energy_above_hull_meV_per_atom": 29, "magnetic_order": "none"}, "notes_on_the_results": {"notes": ["Part of Sn 5p lies far down, among the s bands, which pull its lower mark down to −11.8 eV, and can pull its centre too, which comes out at −4.17 eV, so neither is given as a value."]}, "run_times": {"this_property": ["Our DFT code, r²SCAN+rVV10 single point with density of states (10 atoms, 4×4×4 k-mesh, 9×9×9 k-mesh for the density of states): 75 s on 16 vCPUs (Intel Xeon)."]}}